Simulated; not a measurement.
{"formula": "InRhO3", "space_group": "Pnma", "property": "dielectric response", "method": {"name": "r²SCAN perturbation theory, at 0 K", "program": "dft", "known_error": "In our tests against measurements, in r²SCAN, electronic permittivities over 5, in transition metals' compounds, were typically 16% too high (12 crystals), and static ones from 20 to 40 were 16% off (20, mostly measured at room temperature)."}, "notes": ["In our tests on crystals that have gaps under 1.5 eV and no Pb or Bi, the electronic permittivity was up to 40% off.", "The indices and the reflectance, at normal incidence, hold well below the gap and above the vibrations, and the polarisability is by Clausius and Mossotti's relation. A single permittivity is a mean over directions, and the single index and the reflectance follow from the mean electronic permittivity. The principal indices are listed lowest first, and the birefringence is their spread.", "Tensors have x along a and y in the plane of a and b, and a Born tensor is that of the atom at its site's listed position, with a row for each direction of the field. An element's sites are numbered in the structure's order.", "The listed frequencies are harmonic, at Γ and transverse, with each degenerate set given once. Stability away from Γ wasn't calculated.", "The remaining notes are on the crystal's structure and ground state.", "A real form can lie above another if it is made at high pressure or temperature. DFT can also misrank two forms, as r²SCAN puts rutile above anatase, and hcp Co above bcc.", "The gap of an oxide of Zn, Cd, In or tetravalent Sn in r²SCAN is often half the real one."], "caution": "Some of these results are doubtful; see the notes after them.", "values": {"static_permittivity": 21.0, "electronic_permittivity": 8.55, "ionic_permittivity": 12.5, "refractive_index": 2.92, "principal_refractive_indices": [2.887, 2.929, 2.954], "birefringence": 0.068, "reflectance_below_the_gap": 0.24, "electronic_polarisability_Å3_per_formula_unit": 9.43, "static_permittivity_tensor": [[14.2, 0, 0], [0, 34.4, 0], [0, 0, 14.5]], "electronic_permittivity_tensor": [[8.58, 0, 0], [0, 8.73, 0], [0, 0, 8.33]], "born_charges_e": [{"site": "In", "mean": 3.57, "tensor": [[3.69, 0, 0.09], [0, 3.41, 0], [0.12, 0, 3.6]]}, {"site": "Rh", "mean": 2.03, "tensor": [[2.3, -0.49, -0.23], [-0.83, 1.98, -0.48], [0.4, 0.64, 1.82]]}, {"site": "O1", "mean": -1.88, "tensor": [[-1.26, 0, -0.35], [0, -2.82, 0], [-0.35, 0, -1.55]]}, {"site": "O2", "mean": -1.86, "tensor": [[-2.36, 0, 0.68], [-0.14, -1.29, -0.19], [0.69, -0.22, -1.94]]}], "infrared_active_frequencies_cm-1": [74, 132, 152, 165, 180, 199, 203, 230, 244, 272, 296, 298, 306, 335, 429, 460, 492, 543, 544, 563, 588, 599, 602, 626, 643], "permittivity_that_each_adds": [6.5, 0.21, 0.02, 1.21, 1.26, 0.58, 0.02, 0.0, 0.0, 0.18, 0.01, 0.06, 0.13, 0.26, 0.15, 0.58, 0.02, 0.15, 0.13, 0.02, 0.2, 0.43, 0.04, 0.04, 0.29], "other_optical_frequencies_cm-1": [22, 73, 113, 116, 117, 154, 156, 171, 198, 199, 219, 237, 242, 288, 337, 363, 423, 455, 461, 478, 488, 519, 519, 536, 538, 559, 561, 582, 633, 634, 650, 653], "highest_polar_longitudinal_frequency_cm-1": 691}, "structure": {"cell": {"a": 5.435, "b": 7.729, "c": 5.255}, "sites": [["In", "4c", 0.0646, 0.25, 0.4744], ["Rh", "4a", 0, 0, 0], ["O", "4c", 0.431, 0.25, 0.6374], ["O", "8d", 0.1983, 0.5775, 0.695]], "relaxed_in": "r²SCAN", "starting_structure": "a calculated one from the Materials Project"}, "ground_state": {"method": "r²SCAN", "program": "dft", "energy_above_hull_meV_per_atom": 47, "magnetic_order": "none"}, "notes_on_the_results": {"notes": ["The least direct gap is only 0.92 eV in r²SCAN, whose gaps are usually too narrow, so the electronic permittivity and the figures that follow from it may be too large. In our tests r²SCAN's ε∞ was 7% above measurement in GaAs, but 29% in Cu₂O, whose band edge has d states.", "Of the 12.5 that the ions add to the mean permittivity, 6.50 comes from the vibration at 74 cm⁻¹ (kinetic energy 62% O, 22% Rh and 15% In), 1.26 from that at 180 cm⁻¹ (53% In, 36% Rh and 11% O) and 1.21 from that at 165 cm⁻¹ (62% Rh, 23% In and 15% O). The polar vibrations' mean frequency, weighted by what each adds and taken over inverse squares, is 97 cm⁻¹.", "The lowest optical vibration's kinetic energy is 69% O and 31% In, and the highest one's 100% O.", "The lowest vibration at Γ, at 22 cm⁻¹, is too near zero to tell whether the crystal would distort.", "The structure's symmetry forbids piezoelectricity.", "The remaining notes are on the crystal's structure and ground state.", "Another structure of this formula, one from the Materials Project in space group P2_1/c, lies 30 meV per atom below the crystal."]}, "run_times": {"this_property": ["r²SCAN DFPT Γ-point phonons, permittivity and Born charges with their ground state (20 atoms, 96 k-points, further k-points of its own for the field's response): 3.1 min on 16 vCPUs (AMD EPYC).", "r²SCAN DFPT Γ-point phonons with their ground state (20 atoms, 392 k-points): 4.5 min on 16 vCPUs (AMD EPYC).", "Together these used 2.0 vCPU-hours."]}}